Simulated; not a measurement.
{"formula": "C12H18BaN8O10", "space_group": "C2", "property": "Raman spectrum", "method": {"name": "harmonic modes at Γ, from force constants by displacements in r²SCAN+rVV10, and Born charges and Raman tensors by perturbation theory in r²SCAN, with Placzek's formula for a powder's areas at 532 nm and 300 K, off resonance", "program": "The DFT code, with our own scripts for the modes, their symmetries and their areas", "known_error": "In our tests on 40 insulators, half of 110 measured Raman lines were met within 1.4%, and nine in ten within 7%; the line of largest area was the one that is measured strongest in 8 of 10 crystals (whose spectra we took from memory), and no efficiency was set against a measured one."}, "notes": ["Strongest means of largest area. Widths aren't calculated, and a narrow line may stand taller.", "Only a few kinds of bond are examined in naming a mode's motion, so it may also stretch others.", "Stability away from Γ wasn't calculated.", "The remaining notes are on the crystal's structure and ground state.", "The gap in r²SCAN+rVV10 is typically 20 to 30% too narrow, by our tests."], "caution": "Some of these results are doubtful; see the notes after them.", "values": {"lines_allowed_by_symmetry": 144, "strongest_line_cm-1": 210, "strongest_line_percent_of_area": 5, "strongest_line_efficiency_1e-9_per_cm_per_sr": 36, "total_efficiency_1e-9_per_cm_per_sr": 730, "lines": [{"frequency_cm-1": 45, "symmetry": "B", "area_percent_of_strongest": null, "kinetic_energy_and_motion": "O 67%, N 18%"}, {"frequency_cm-1": 49, "symmetry": "A", "area_percent_of_strongest": null, "kinetic_energy_and_motion": "O 76%"}, {"frequency_cm-1": 58, "symmetry": "A", "area_percent_of_strongest": 43, "kinetic_energy_and_motion": "Ba 28%, C 25%, O 22%"}, {"frequency_cm-1": 61, "symmetry": "B", "area_percent_of_strongest": 9, "kinetic_energy_and_motion": "C 34%, O 25%, N 23%"}, {"frequency_cm-1": 71, "symmetry": "A", "area_percent_of_strongest": 24, "kinetic_energy_and_motion": "O 57%, C 16%, N 15%"}, {"frequency_cm-1": 76, "symmetry": "B", "area_percent_of_strongest": 3, "kinetic_energy_and_motion": "O 46%, C 26%, N 17%"}, {"frequency_cm-1": 82, "symmetry": "B", "area_percent_of_strongest": 57, "kinetic_energy_and_motion": "O 46%, C 21%, N 17%"}, {"frequency_cm-1": 89, "symmetry": "B", "area_percent_of_strongest": 7, "kinetic_energy_and_motion": "O 70%, N 16%"}, {"frequency_cm-1": 92, "symmetry": "A", "area_percent_of_strongest": 29, "kinetic_energy_and_motion": "O 64%, N 18%, C 15%"}, {"frequency_cm-1": 94, "symmetry": "A", "area_percent_of_strongest": 47, "kinetic_energy_and_motion": "C 43%, O 23%, N 18%"}, {"frequency_cm-1": 95, "symmetry": "A", "area_percent_of_strongest": 27, "kinetic_energy_and_motion": "O 49%, C 26%, N 18%"}, {"frequency_cm-1": 102, "symmetry": "A", "area_percent_of_strongest": 75, "kinetic_energy_and_motion": "O 44%, C 24%, N 19%"}, {"frequency_cm-1": 103, "symmetry": "B", "area_percent_of_strongest": 34, "kinetic_energy_and_motion": "C 40%, N 26%; bends C₆H₉O₂N₃ groups"}, {"frequency_cm-1": 110, "symmetry": "B", "area_percent_of_strongest": 7, "kinetic_energy_and_motion": "O 47%, C 20%, N 18%"}, {"frequency_cm-1": 117, "symmetry": "B", "area_percent_of_strongest": 2, "kinetic_energy_and_motion": "O 64%, C 18%; turns C₆H₉O₂N₃ groups"}, {"frequency_cm-1": 125, "symmetry": "A", "area_percent_of_strongest": 14, "kinetic_energy_and_motion": "N 35%, C 31%, O 26%"}, {"frequency_cm-1": 132, "symmetry": "A", "area_percent_of_strongest": 21, "kinetic_energy_and_motion": "O 51%, N 27%, C 18%"}, {"frequency_cm-1": 134, "symmetry": "B", "area_percent_of_strongest": 8, "kinetic_energy_and_motion": "O 62%"}, {"frequency_cm-1": 142, "symmetry": "B", "area_percent_of_strongest": 7, "kinetic_energy_and_motion": "Ba 41%, C 22%, N 18%"}, {"frequency_cm-1": 145, "symmetry": "A", "area_percent_of_strongest": 24, "kinetic_energy_and_motion": "O 56%, C 20%, Ba 16%"}, {"frequency_cm-1": 157, "symmetry": "B", "area_percent_of_strongest": 7, "kinetic_energy_and_motion": "O 71%"}, {"frequency_cm-1": 163, "symmetry": "A", "area_percent_of_strongest": 78, "kinetic_energy_and_motion": "O 66%, C 17%"}, {"frequency_cm-1": 166, "symmetry": "B", "area_percent_of_strongest": 18, "kinetic_energy_and_motion": "O 63%, Ba 15%"}, {"frequency_cm-1": 169, "symmetry": "A", "area_percent_of_strongest": 3, "kinetic_energy_and_motion": "O 64%, N 21%"}, {"frequency_cm-1": 179, "symmetry": "A", "area_percent_of_strongest": 38, "kinetic_energy_and_motion": "O 62%, N 23%"}, {"frequency_cm-1": 183, "symmetry": "B", "area_percent_of_strongest": 7, "kinetic_energy_and_motion": "O 62%, N 16%; bends C₆H₉O₂N₃ groups"}, {"frequency_cm-1": 186, "symmetry": "B", "area_percent_of_strongest": 11, "kinetic_energy_and_motion": "O 59%, N 21%"}, {"frequency_cm-1": 201, "symmetry": "A", "area_percent_of_strongest": 10, "kinetic_energy_and_motion": "O 53%, N 26%, C 16%; bends C₆H₉O₂N₃ groups"}, {"frequency_cm-1": 210, "symmetry": "A", "area_percent_of_strongest": 100, "kinetic_energy_and_motion": "C 32%, N 31%, O 28%; bends C₆H₉O₂N₃ groups"}, {"frequency_cm-1": 210, "symmetry": "B", "area_percent_of_strongest": 28, "kinetic_energy_and_motion": "N 40%, C 35%, O 16%; bends C₆H₉O₂N₃ groups"}, {"frequency_cm-1": 226, "symmetry": "B", "area_percent_of_strongest": 2, "kinetic_energy_and_motion": "N 35%, O 30%, C 20%"}, {"frequency_cm-1": 232, "symmetry": "A", "area_percent_of_strongest": 4, "kinetic_energy_and_motion": "O 39%, N 29%, C 17%"}, {"frequency_cm-1": 246, "symmetry": "B", "area_percent_of_strongest": 2, "kinetic_energy_and_motion": "O 44%, C 25%, N 21%; bends C₆H₉O₂N₃ groups"}, {"frequency_cm-1": 252, "symmetry": "A", "area_percent_of_strongest": 13, "kinetic_energy_and_motion": "O 43%, C 30%, N 21%; bends C₆H₉O₂N₃ groups"}, {"frequency_cm-1": 321, "symmetry": "B", "area_percent_of_strongest": 2, "kinetic_energy_and_motion": "C 51%, N 25%, H 20%; bends C₆H₉O₂N₃ groups"}, {"frequency_cm-1": 332, "symmetry": "A", "area_percent_of_strongest": 31, "kinetic_energy_and_motion": "C 52%, H 21%, N 21%; bends C₆H₉O₂N₃ groups"}, {"frequency_cm-1": 350, "symmetry": "A", "area_percent_of_strongest": 5, "kinetic_energy_and_motion": "N 37%, O 29%, H 20%; bends C₆H₉O₂N₃ groups"}, {"frequency_cm-1": 351, "symmetry": "B", "area_percent_of_strongest": 1, "kinetic_energy_and_motion": "N 35%, O 29%, H 20%; bends C₆H₉O₂N₃ groups"}, {"frequency_cm-1": 372, "symmetry": "B", "area_percent_of_strongest": 5, "kinetic_energy_and_motion": "C 36%, H 25%, N 24%; bends C₆H₉O₂N₃ groups"}, {"frequency_cm-1": 377, "symmetry": "A", "area_percent_of_strongest": 20, "kinetic_energy_and_motion": "C 37%, N 27%, H 24%; bends C₆H₉O₂N₃ groups"}, {"frequency_cm-1": 441, "symmetry": "B", "area_percent_of_strongest": 1, "kinetic_energy_and_motion": "C 39%, H 32%, O 15%; bends C₆H₉O₂N₃ groups"}, {"frequency_cm-1": 448, "symmetry": "A", "area_percent_of_strongest": 2, "kinetic_energy_and_motion": "C 41%, H 30%, N 15%; bends C₆H₉O₂N₃ groups"}, {"frequency_cm-1": 500, "symmetry": "A", "area_percent_of_strongest": 16, "kinetic_energy_and_motion": "H 82%; bends C₆H₉O₂N₃ groups"}, {"frequency_cm-1": 514, "symmetry": "B", "area_percent_of_strongest": 1, "kinetic_energy_and_motion": "H 84%; bends C₆H₉O₂N₃ groups"}, {"frequency_cm-1": 533, "symmetry": "B", "area_percent_of_strongest": "<1", "kinetic_energy_and_motion": "O 38%, N 29%, C 18%; bends C₆H₉O₂N₃ groups"}, {"frequency_cm-1": 536, "symmetry": "A", "area_percent_of_strongest": 6, "kinetic_energy_and_motion": "O 39%, N 28%, H 17%; bends C₆H₉O₂N₃ groups"}, {"frequency_cm-1": 630, "symmetry": "B", "area_percent_of_strongest": "<1", "kinetic_energy_and_motion": "N 38%, C 37%, H 24%; bends C₆H₉O₂N₃ groups"}, {"frequency_cm-1": 634, "symmetry": "A", "area_percent_of_strongest": 3, "kinetic_energy_and_motion": "C 43%, N 34%, H 21%; bends C₆H₉O₂N₃ groups"}, {"frequency_cm-1": 663, "symmetry": "B", "area_percent_of_strongest": 6, "kinetic_energy_and_motion": "C 52%, O 17%, H 17%; bends C₆H₉O₂N₃ groups"}, {"frequency_cm-1": 666, "symmetry": "A", "area_percent_of_strongest": 10, "kinetic_energy_and_motion": "C 50%, N 18%, H 16%; bends C₆H₉O₂N₃ groups"}, {"frequency_cm-1": 686, "symmetry": "B", "area_percent_of_strongest": "<1", "kinetic_energy_and_motion": "C 55%, O 18%; bends C₆H₉O₂N₃ groups"}, {"frequency_cm-1": 689, "symmetry": "A", "area_percent_of_strongest": 7, "kinetic_energy_and_motion": "C 54%, O 20%; bends C₆H₉O₂N₃ groups"}, {"frequency_cm-1": 715, "symmetry": "A", "area_percent_of_strongest": 4, "kinetic_energy_and_motion": "O 92%; bends NO₃ groups"}, {"frequency_cm-1": 715, "symmetry": "B", "area_percent_of_strongest": "<1", "kinetic_energy_and_motion": "O 91%; bends NO₃ groups"}, {"frequency_cm-1": 721, "symmetry": "A", "area_percent_of_strongest": 3, "kinetic_energy_and_motion": "C 63%, H 18%; bends C₆H₉O₂N₃ groups"}, {"frequency_cm-1": 722, "symmetry": "B", "area_percent_of_strongest": 3, "kinetic_energy_and_motion": "C 65%, H 16%; bends C₆H₉O₂N₃ groups"}, {"frequency_cm-1": 737, "symmetry": "B", "area_percent_of_strongest": 7, "kinetic_energy_and_motion": "O 91%; bends NO₃ groups"}, {"frequency_cm-1": 739, "symmetry": "A", "area_percent_of_strongest": 4, "kinetic_energy_and_motion": "O 92%; bends NO₃ groups"}, {"frequency_cm-1": 784, "symmetry": "A", "area_percent_of_strongest": 11, "kinetic_energy_and_motion": "H 77%, C 20%; bends C₆H₉O₂N₃ groups"}, {"frequency_cm-1": 795, "symmetry": "B", "area_percent_of_strongest": "<1", "kinetic_energy_and_motion": "H 69%, C 18%; bends C₆H₉O₂N₃ groups"}, {"frequency_cm-1": 805, "symmetry": "B", "area_percent_of_strongest": 2, "kinetic_energy_and_motion": "H 80%, C 18%; bends C₆H₉O₂N₃ groups"}, {"frequency_cm-1": 810, "symmetry": "A", "area_percent_of_strongest": "<1", "kinetic_energy_and_motion": "H 42%, C 30%, O 16%; bends C₆H₉O₂N₃ groups"}, {"frequency_cm-1": 817, "symmetry": "B", "area_percent_of_strongest": 1, "kinetic_energy_and_motion": "C 57%, O 30%; bends C₆H₉O₂N₃ groups"}, {"frequency_cm-1": 818, "symmetry": "A", "area_percent_of_strongest": 6, "kinetic_energy_and_motion": "N 46%, O 23%, C 22%; bends NO₃ groups"}, {"frequency_cm-1": 822, "symmetry": "B", "area_percent_of_strongest": "<1", "kinetic_energy_and_motion": "N 70%, O 21%; bends NO₃ groups"}, {"frequency_cm-1": 828, "symmetry": "A", "area_percent_of_strongest": 4, "kinetic_energy_and_motion": "H 49%, N 26%; bends C₆H₉O₂N₃ groups"}, {"frequency_cm-1": 853, "symmetry": "A", "area_percent_of_strongest": 7, "kinetic_energy_and_motion": "H 72%, C 24%; bends C₆H₉O₂N₃ groups"}, {"frequency_cm-1": 862, "symmetry": "B", "area_percent_of_strongest": 3, "kinetic_energy_and_motion": "C 44%, H 34%, N 18%; bends C₆H₉O₂N₃ groups"}, {"frequency_cm-1": 865, "symmetry": "A", "area_percent_of_strongest": 9, "kinetic_energy_and_motion": "C 45%, H 33%, N 19%; bends C₆H₉O₂N₃ groups"}, {"frequency_cm-1": 882, "symmetry": "B", "area_percent_of_strongest": 3, "kinetic_energy_and_motion": "H 81%; bends C₆H₉O₂N₃ groups"}, {"frequency_cm-1": 943, "symmetry": "B", "area_percent_of_strongest": 1, "kinetic_energy_and_motion": "C 49%, O 26%, H 24%"}, {"frequency_cm-1": 943, "symmetry": "A", "area_percent_of_strongest": 4, "kinetic_energy_and_motion": "C 48%, O 25%, H 23%"}, {"frequency_cm-1": 954, "symmetry": "A", "area_percent_of_strongest": 1, "kinetic_energy_and_motion": "N 47%, C 34%, H 18%; bends C₆H₉O₂N₃ groups"}, {"frequency_cm-1": 954, "symmetry": "B", "area_percent_of_strongest": 1, "kinetic_energy_and_motion": "N 49%, C 34%, H 17%; bends C₆H₉O₂N₃ groups"}, {"frequency_cm-1": 984, "symmetry": "B", "area_percent_of_strongest": 2, "kinetic_energy_and_motion": "C 43%, H 36%, N 19%; bends C₆H₉O₂N₃ groups"}, {"frequency_cm-1": 986, "symmetry": "A", "area_percent_of_strongest": 6, "kinetic_energy_and_motion": "C 41%, H 33%, N 24%; bends C₆H₉O₂N₃ groups"}, {"frequency_cm-1": 1012, "symmetry": "A", "area_percent_of_strongest": 3, "kinetic_energy_and_motion": "C 37%, H 31%, N 29%; bends C₆H₉O₂N₃ groups"}, {"frequency_cm-1": 1016, "symmetry": "B", "area_percent_of_strongest": 1, "kinetic_energy_and_motion": "N 36%, C 35%, H 28%"}, {"frequency_cm-1": 1072, "symmetry": "B", "area_percent_of_strongest": 20, "kinetic_energy_and_motion": "O 96%; stretches N–O symmetrically"}, {"frequency_cm-1": 1072, "symmetry": "A", "area_percent_of_strongest": 60, "kinetic_energy_and_motion": "O 95%; stretches N–O symmetrically"}, {"frequency_cm-1": 1094, "symmetry": "B", "area_percent_of_strongest": 4, "kinetic_energy_and_motion": "C 54%, H 31%"}, {"frequency_cm-1": 1094, "symmetry": "A", "area_percent_of_strongest": 8, "kinetic_energy_and_motion": "C 61%, H 23%"}, {"frequency_cm-1": 1098, "symmetry": "A", "area_percent_of_strongest": 9, "kinetic_energy_and_motion": "H 57%, C 33%; bends C₆H₉O₂N₃ groups"}, {"frequency_cm-1": 1099, "symmetry": "B", "area_percent_of_strongest": 5, "kinetic_energy_and_motion": "H 50%, C 40%; bends C₆H₉O₂N₃ groups"}, {"frequency_cm-1": 1136, "symmetry": "A", "area_percent_of_strongest": 8, "kinetic_energy_and_motion": "H 57%, C 21%, N 20%; bends C₆H₉O₂N₃ groups"}, {"frequency_cm-1": 1138, "symmetry": "B", "area_percent_of_strongest": 8, "kinetic_energy_and_motion": "H 67%, C 17%, N 15%; bends C₆H₉O₂N₃ groups"}, {"frequency_cm-1": 1151, "symmetry": "A", "area_percent_of_strongest": 27, "kinetic_energy_and_motion": "H 79%, C 17%; bends C₆H₉O₂N₃ groups"}, {"frequency_cm-1": 1156, "symmetry": "B", "area_percent_of_strongest": 5, "kinetic_energy_and_motion": "H 70%, C 21%; bends C₆H₉O₂N₃ groups"}, {"frequency_cm-1": 1172, "symmetry": "A", "area_percent_of_strongest": 3, "kinetic_energy_and_motion": "H 80%; bends C₆H₉O₂N₃ groups"}, {"frequency_cm-1": 1173, "symmetry": "B", "area_percent_of_strongest": 2, "kinetic_energy_and_motion": "H 81%; bends C₆H₉O₂N₃ groups"}, {"frequency_cm-1": 1230, "symmetry": "B", "area_percent_of_strongest": 2, "kinetic_energy_and_motion": "H 68%, C 24%; bends C₆H₉O₂N₃ groups"}, {"frequency_cm-1": 1233, "symmetry": "A", "area_percent_of_strongest": 2, "kinetic_energy_and_motion": "H 69%, C 23%; bends C₆H₉O₂N₃ groups"}, {"frequency_cm-1": 1263, "symmetry": "A", "area_percent_of_strongest": 11, "kinetic_energy_and_motion": "H 60%, C 27%; bends C₆H₉O₂N₃ groups"}, {"frequency_cm-1": 1266, "symmetry": "B", "area_percent_of_strongest": 6, "kinetic_energy_and_motion": "H 58%, C 29%; bends C₆H₉O₂N₃ groups"}, {"frequency_cm-1": 1281, "symmetry": "B", "area_percent_of_strongest": 1, "kinetic_energy_and_motion": "H 53%, C 34%; bends C₆H₉O₂N₃ groups"}, {"frequency_cm-1": 1284, "symmetry": "A", "area_percent_of_strongest": 2, "kinetic_energy_and_motion": "H 48%, C 37%; bends C₆H₉O₂N₃ groups"}, {"frequency_cm-1": 1308, "symmetry": "A", "area_percent_of_strongest": 59, "kinetic_energy_and_motion": "H 54%, C 30%; bends C₆H₉O₂N₃ groups"}, {"frequency_cm-1": 1310, "symmetry": "B", "area_percent_of_strongest": 2, "kinetic_energy_and_motion": "H 49%, C 31%, N 17%; bends C₆H₉O₂N₃ groups"}, {"frequency_cm-1": 1334, "symmetry": "B", "area_percent_of_strongest": 3, "kinetic_energy_and_motion": "N 56%, O 23%; stretches N–O antisymmetrically"}, {"frequency_cm-1": 1335, "symmetry": "A", "area_percent_of_strongest": 4, "kinetic_energy_and_motion": "N 67%, O 26%; stretches N–O antisymmetrically"}, {"frequency_cm-1": 1339, "symmetry": "B", "area_percent_of_strongest": 12, "kinetic_energy_and_motion": "C 47%, N 31%, H 19%; stretches C–N"}, {"frequency_cm-1": 1340, "symmetry": "A", "area_percent_of_strongest": 48, "kinetic_energy_and_motion": "C 56%, H 22%, N 21%; stretches C–N antisymmetrically"}, {"frequency_cm-1": 1354, "symmetry": "A", "area_percent_of_strongest": 9, "kinetic_energy_and_motion": "H 59%, C 26%; bends C₆H₉O₂N₃ groups"}, {"frequency_cm-1": 1357, "symmetry": "B", "area_percent_of_strongest": "<1", "kinetic_energy_and_motion": "H 56%, C 27%; bends C₆H₉O₂N₃ groups"}, {"frequency_cm-1": 1376, "symmetry": "B", "area_percent_of_strongest": 8, "kinetic_energy_and_motion": "H 61%, C 32%; bends C₆H₉O₂N₃ groups"}, {"frequency_cm-1": 1377, "symmetry": "A", "area_percent_of_strongest": 26, "kinetic_energy_and_motion": "H 58%, C 34%; bends C₆H₉O₂N₃ groups"}, {"frequency_cm-1": 1423, "symmetry": "B", "area_percent_of_strongest": 10, "kinetic_energy_and_motion": "C 56%, O 30%; stretches C–O symmetrically"}, {"frequency_cm-1": 1424, "symmetry": "A", "area_percent_of_strongest": 21, "kinetic_energy_and_motion": "C 49%, O 27%; stretches C–O symmetrically"}, {"frequency_cm-1": 1431, "symmetry": "B", "area_percent_of_strongest": 21, "kinetic_energy_and_motion": "N 56%, O 18%; stretches N–O antisymmetrically"}, {"frequency_cm-1": 1448, "symmetry": "A", "area_percent_of_strongest": 11, "kinetic_energy_and_motion": "N 41%, C 26%, H 20%"}, {"frequency_cm-1": 1460, "symmetry": "A", "area_percent_of_strongest": 6, "kinetic_energy_and_motion": "H 85%; bends C₆H₉O₂N₃ groups"}, {"frequency_cm-1": 1461, "symmetry": "B", "area_percent_of_strongest": 5, "kinetic_energy_and_motion": "H 87%; bends C₆H₉O₂N₃ groups"}, {"frequency_cm-1": 1476, "symmetry": "B", "area_percent_of_strongest": 4, "kinetic_energy_and_motion": "N 48%, H 23%, C 18%"}, {"frequency_cm-1": 1477, "symmetry": "A", "area_percent_of_strongest": 8, "kinetic_energy_and_motion": "N 49%, H 18%, C 17%"}, {"frequency_cm-1": 1511, "symmetry": "B", "area_percent_of_strongest": 3, "kinetic_energy_and_motion": "C 55%, H 23%, N 21%; stretches C–N"}, {"frequency_cm-1": 1517, "symmetry": "A", "area_percent_of_strongest": 12, "kinetic_energy_and_motion": "C 50%, H 24%, N 24%; stretches C–N"}, {"frequency_cm-1": 1543, "symmetry": "B", "area_percent_of_strongest": 2, "kinetic_energy_and_motion": "H 60%, C 23%; bends C₆H₉O₂N₃ groups"}, {"frequency_cm-1": 1554, "symmetry": "A", "area_percent_of_strongest": 2, "kinetic_energy_and_motion": "H 82%; bends C₆H₉O₂N₃ groups"}, {"frequency_cm-1": 1588, "symmetry": "B", "area_percent_of_strongest": 6, "kinetic_energy_and_motion": "C 50%, H 31%"}, {"frequency_cm-1": 1591, "symmetry": "A", "area_percent_of_strongest": 48, "kinetic_energy_and_motion": "C 82%; stretches C–C antisymmetrically"}, {"frequency_cm-1": 1596, "symmetry": "B", "area_percent_of_strongest": 3, "kinetic_energy_and_motion": "C 75%, H 17%; stretches C–C antisymmetrically"}, {"frequency_cm-1": 1617, "symmetry": "A", "area_percent_of_strongest": 3, "kinetic_energy_and_motion": "C 67%, O 27%; stretches C–O antisymmetrically"}, {"frequency_cm-1": 1658, "symmetry": "A", "area_percent_of_strongest": 5, "kinetic_energy_and_motion": "H 95%; bends C₆H₉O₂N₃ groups"}, {"frequency_cm-1": 1669, "symmetry": "B", "area_percent_of_strongest": 1, "kinetic_energy_and_motion": "H 90%; bends C₆H₉O₂N₃ groups"}, {"frequency_cm-1": 1694, "symmetry": "B", "area_percent_of_strongest": "<1", "kinetic_energy_and_motion": "H 93%; bends C₆H₉O₂N₃ groups"}, {"frequency_cm-1": 1694, "symmetry": "A", "area_percent_of_strongest": "<1", "kinetic_energy_and_motion": "H 94%; bends C₆H₉O₂N₃ groups"}, {"frequency_cm-1": 2644, "symmetry": "B", "area_percent_of_strongest": 51, "kinetic_energy_and_motion": "H 91%; stretches N–H"}, {"frequency_cm-1": 2659, "symmetry": "A", "area_percent_of_strongest": 33, "kinetic_energy_and_motion": "H 91%; stretches N–H"}, {"frequency_cm-1": 3026, "symmetry": "A", "area_percent_of_strongest": 89, "kinetic_energy_and_motion": "H 95%; stretches C–H symmetrically"}, {"frequency_cm-1": 3026, "symmetry": "B", "area_percent_of_strongest": 1, "kinetic_energy_and_motion": "H 95%; stretches C–H symmetrically"}, {"frequency_cm-1": 3045, "symmetry": "B", "area_percent_of_strongest": 9, "kinetic_energy_and_motion": "H 92%; stretches C–H"}, {"frequency_cm-1": 3046, "symmetry": "A", "area_percent_of_strongest": 34, "kinetic_energy_and_motion": "H 92%; stretches C–H"}, {"frequency_cm-1": 3080, "symmetry": "B", "area_percent_of_strongest": 8, "kinetic_energy_and_motion": "H 91%; stretches C–H antisymmetrically"}, {"frequency_cm-1": 3080, "symmetry": "A", "area_percent_of_strongest": 10, "kinetic_energy_and_motion": "H 91%; stretches C–H antisymmetrically"}, {"frequency_cm-1": 3169, "symmetry": "B", "area_percent_of_strongest": 23, "kinetic_energy_and_motion": "H 93%; stretches N–H"}, {"frequency_cm-1": 3169, "symmetry": "A", "area_percent_of_strongest": 41, "kinetic_energy_and_motion": "H 94%; stretches N–H"}, {"frequency_cm-1": 3266, "symmetry": "A", "area_percent_of_strongest": 8, "kinetic_energy_and_motion": "H 91%; stretches C–H"}, {"frequency_cm-1": 3266, "symmetry": "B", "area_percent_of_strongest": 10, "kinetic_energy_and_motion": "H 91%; stretches C–H"}, {"frequency_cm-1": 3269, "symmetry": "B", "area_percent_of_strongest": 11, "kinetic_energy_and_motion": "H 93%; stretches N–H"}, {"frequency_cm-1": 3271, "symmetry": "A", "area_percent_of_strongest": 53, "kinetic_energy_and_motion": "H 91%; stretches C–H"}, {"frequency_cm-1": 3272, "symmetry": "A", "area_percent_of_strongest": 41, "kinetic_energy_and_motion": "H 93%; stretches N–H"}, {"frequency_cm-1": 3274, "symmetry": "B", "area_percent_of_strongest": 13, "kinetic_energy_and_motion": "H 91%; stretches C–H"}, {"frequency_cm-1": 3488, "symmetry": "A", "area_percent_of_strongest": 64, "kinetic_energy_and_motion": "H 92%; stretches N–H"}, {"frequency_cm-1": 3491, "symmetry": "B", "area_percent_of_strongest": 3, "kinetic_energy_and_motion": "H 92%; stretches N–H"}], "optical_modes_by_where_symmetry_allows_them": {"Raman and infrared": "72A + 72B"}, "mean_electronic_permittivity": 2.63}, "structure": {"cell": {"a": 24.65, "b": 4.641, "c": 8.18, "beta": 103.92}, "sites": [["Ba", "2a", 0, 0.0157, 0], ["C", "4c", 0.0459, 0.4013, 0.3202], ["C", "4c", 0.0859, 0.5329, 0.4742], ["C", "4c", 0.1433, 0.579, 0.4379], ["C", "4c", 0.1857, 0.6966, 0.5834], ["C", "4c", 0.2228, 0.9868, 0.7855], ["C", "4c", 0.2387, 0.5977, 0.6521], ["O", "4c", 0.0213, 0.1706, 0.3399], ["O", "4c", 0.0408, 0.5307, 0.1826], ["O", "4c", 0.0831, 0.7609, 0.8668], ["O", "4c", 0.1218, 0.0471, 0.0711], ["O", "4c", 0.1677, 0.6765, 1.0123], ["N", "4c", 0.0897, 0.346, 0.6246], ["N", "4c", 0.1251, 0.8257, 0.9845], ["N", "4c", 0.1764, 0.9416, 0.668], ["N", "4c", 0.2386, 0.2845, 0.2203], ["H", "4c", 0.052, 0.243, 0.6153], ["H", "4c", 0.0683, 0.7403, 0.4991], ["H", "4c", 0.0971, 0.4721, 0.7322], ["H", "4c", 0.1215, 0.1871, 0.6368], ["H", "4c", 0.137, 0.7236, 0.3293], ["H", "4c", 0.1584, 0.3741, 0.3996], ["H", "4c", 0.199, 0.273, 0.1467], ["H", "4c", 0.2302, 0.161, 0.875], ["H", "4c", 0.2385, 0.9171, 0.3795]], "relaxed_in": "r²SCAN+rVV10", "starting_structure": "a measured one from the Crystallography Open Database"}, "ground_state": {"method": "r²SCAN+rVV10", "program": "dft", "energy_above_hull_meV_per_atom": 292, "magnetic_order": "none"}, "notes_on_the_results": {"notes": ["Its lines under 50 cm⁻¹ aren't counted among the strongest, in the shares or in the efficiencies. They lie close to the laser's own line, and their areas go nearly as the inverse square of an unsure frequency. As calculated, and in percent of the strongest line above 50 cm⁻¹, those areas are 8 at 45 and 88 at 49 cm⁻¹.", "The line at 3026 cm⁻¹ is 89% as strong as the strongest, so a small error could make them change places.", "A spectrum might not resolve the strongest and the line at 210.4 cm⁻¹. As one line, they would have an efficiency of 46.8 × 10⁻⁹ per cm and steradian, but only vibrations that symmetry makes equal count as one line here.", "In the vibration at 210 cm⁻¹, with the largest move of an atom taken as 0.1 Å, the first-order changes of length include −0.04 to +0.04 Å for Ba–O (2.75 to 2.92 Å long, and changing most at 2.80).", "For the three strongest lines above 50 cm⁻¹, the sites with at least 15% of the kinetic energy are: N3 (22%) in the A line at 210 cm⁻¹; H5 (62%) and H6 (31%) in the A line at 3026 cm⁻¹; O5 (26%) and O2 (15%) in the A line at 163 cm⁻¹. An element's sites are numbered in the structure's order.", "Polar modes are given at their transverse frequencies, with only the Raman area that is scattered within about 15 cm⁻¹ of those. Their longitudinal and oblique waves scatter at other frequencies, up to 3498 cm⁻¹, and are left out of the lines, the total and the shares."]}, "run_times": {"this_property": ["r²SCAN+rVV10 finite-difference Γ-point phonons with their ground state (49 atoms, 25 k-points): 17 min on 16 vCPUs (Intel Xeon).", "r²SCAN DFPT permittivity and Born charges with their ground state (49 atoms, 25 k-points, further k-points of its own for the field's response): 35 s on 16 vCPUs (Intel Xeon).", "r²SCAN DFPT Raman tensors and χ⁽²⁾ with their ground state (49 atoms, 10 k-points, 30-point k-mesh for the density and further k-points of its own for the field's response): 3.1 min on 16 vCPUs (Intel Xeon).", "Together these used 5.6 vCPU-hours."]}}